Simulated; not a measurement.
{"formula": "K3ScS3", "space_group": "C2/m", "property": "refractive index and optical absorption", "method": {"name": "r²SCAN+rVV10 by independent particles, moved to HSE06's gap, without excitons, local fields, phonons or spin–orbit coupling", "program": "dft", "known_error": "In our tests on 54 crystals with direct gaps over 1.2 eV, it missed the refractive index measured below the gap by 3% on average, while Abbe numbers were about a quarter too high, and absorption near the edge was often only half the measured."}, "notes": ["The onsets share the error of HSE06's gap. In our tests on 150 semiconductors to which it gave 1 to 4 eV, HSE06 missed the measured gap by 0.3 eV on average, and was up to about 1 eV too narrow in ionic ones.", "Coordinates of k are in the reciprocal axes of the conventional cell.", "The remaining notes are on the crystal's structure and ground state.", "The gap in r²SCAN+rVV10 is typically 20 to 30% too narrow, by our tests."], "structure": {"cell": {"a": 8.6, "b": 13.129, "c": 7.63, "beta": 100.06}, "sites": [["K", "4g", 0, 0.179, 0], ["K", "4h", 0, 0.2495, 0.5], ["K", "4i", 0.3863, 0, 0.1361], ["Sc", "4i", 0.177, 0, 0.6426], ["S", "4i", 0.1007, 0, 0.3124], ["S", "8j", 0.1938, 0.3511, 0.2259]], "relaxed_in": "r²SCAN+rVV10", "starting_structure": "a calculated one from the Alexandria database"}, "values": {"refractive_index_at_long_wavelengths": 1.86, "electronic_permittivity": 3.46, "refractive_index_at_589_nm": 1.93, "refractive_index_at_589_nm_by_polarisation": {"at 30° from c": 1.87, "along b": 1.95, "at 41° from a": 1.96}, "birefringence_at_long_wavelengths": 0.077, "birefringence_at_589_nm": 0.089, "abbe_number": 18, "onset_of_direct_absorption_at_1_per_μm_eV": 4.1, "onset_above_band_gap_eV": 0.45, "onset_of_direct_absorption_at_10_per_μm_eV": 4.71, "direct_absorption_at_589_nm_per_μm": 0, "efficiency_of_an_ideal_solar_cell_0.5_μm_thick_by_direct_absorption_percent": 0.1}, "ground_state": {"method": "r²SCAN+rVV10", "program": "dft", "energy_above_hull_meV_per_atom": 28, "magnetic_order": "none"}, "notes_on_the_results": {"notes": ["Every transition is moved up by 0.77 eV, which makes the least direct gap 3.65 eV, as in HSE06. That is also its band gap.", "The transition across r²SCAN+rVV10's least direct gap, at the zone-boundary point k = (0, 1, 0.5), is forbidden or nearly so: its Kane energy 2|p|²/m is under 0.01 eV. The first transition at that point whose mean Kane energy is 1 eV or more lies 1.35 eV higher.", "Direct absorption that is under 1 per μm, but can still matter in a thick piece, begins at the least direct gap of 3.65 eV.", "Some polarisation reaches 1 per μm at 4.08 eV, and at 4.40 eV all of them do, a spread of 0.32 eV. The first polarisation lies at 33° from c and the last along b, 90° apart.", "Up to 11 eV, the mean ε₂, smoothed by 0.1 eV, has peaks of 5.7 at 5.4 eV and 3.8 at 7.4 eV."]}, "run_times": {"this_property": ["HSE06 single point with band energies (14 atoms, 3×3×3 k-mesh, bands at 6 k-points): 21 s on 16 vCPUs (AMD EPYC).", "r²SCAN+rVV10 single point with independent-particle optics (14 atoms, 48 k-points, 141 bands, k·p interpolation between the k-points): 72 s on 4 vCPUs (AMD EPYC).", "r²SCAN+rVV10 single point with independent-particle optics (14 atoms, 48 k-points, 1 k-point for the optics, 42 empty bands): 34 s on 4 vCPUs (AMD EPYC).", "Together these used 13 vCPU-minutes."]}}